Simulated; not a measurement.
{"formula": "CaCoP", "space_group": "C2/m", "property": "orbital make-up of the electronic states", "method": {"name": "r²SCAN, with Löwdin's projections of the states", "program": "our DFT code", "known_error": "In our tests on 61 crystals, our DFT code and VASP agreed within 0.05 eV on a centre and 1 point on a share nine times in ten, but another choice of orbitals often changes a share by 10 to 60% of itself, and typically moves a centre by 0.1 eV, or by 0.3 for an early metal's d and 0.7 for a metal's p."}, "notes": ["Our DFT code projects the states on free atoms' orbitals, made orthogonal by Löwdin's method, and our own script averages over energy, so counts and shares are approximate.", "A shell's centre is the mean energy of the middle 80% of its filled states, over all its element's atoms, and its marks are the means around their 10% and 90% points. Its count includes its share of the bonds, so a formally empty shell has one too.", "Energies are from the Fermi level, and states are counted down to −12 eV, or −17 for P 3p. A shell may have gaps between its marks, so its centre is a mean and needn't be a level. Weight in a distant band can pull a mark far out, and the centre too.", "Densities of states are of both spins, and are converged to about 5%, except beside narrow peaks and in dips. Those at the Fermi level are averaged over about 0.1 eV, so beside a steep edge they take in its tail.", "The rest of the states lies in shells that aren't named, such as most elements' outer s, or in no orbital, as between the atoms. Most metals' empty p shells aren't projected on, so their neighbours' counts and shares take in part of that weight.", "The empty d shell of Ca is projected on for the shares, and not for the counts.", "The d shell of Ca is wide enough to take in part of the neighbours' states, so its weight at the Fermi level can be too high.", "The remaining notes are on the crystal's structure and ground state.", "r²SCAN puts the magnetic metals Cr, Fe and Co too low in energy beside many of their compounds, so one that has been made can seem unstable, most of all where that element is among its competing phases."], "caution": "The crystal's structure or ground state is in some doubt; see the notes after the results.", "structure": {"cell": {"a": 10.537, "b": 3.893, "c": 5.571, "beta": 105.87}, "sites": [["Ca", "4i", 0.1076, 0, 0.3068], ["Co", "4i", 0.2055, 0, 0.8635], ["P", "4i", 0.3756, 0, 0.2027]], "relaxed_in": "r²SCAN", "starting_structure": "a calculated one from the Alexandria database"}, "values": {"filled_shells": {"Co 3d": {"electrons_per_atom": 8.1, "centre_eV": -1.81, "lower_mark_eV": -4.2, "upper_mark_eV": -0.6}, "P 3p": {"electrons_per_atom": 4.2, "centre_eV": -3.95, "lower_mark_eV": -5.6, "upper_mark_eV": -1.5}}, "states_at_the_fermi_level_per_eV_per_atom": 0.43, "mean_states_per_eV_per_atom_in_ranges_from_the_fermi_level": {"−1.5 to 0 eV": 1.12, "−0.3 to 0 eV": 0.44, "0 to 0.3 eV": 0.46, "0 to 1.5 eV": 0.52}, "shares_at_the_fermi_level_percent": {"Co 3d": 59, "P 3p": 21, "Ca 3d": 12, "the rest": 8}, "states_at_the_fermi_level_per_eV_per_atom_of_its_element": {"Ca 3d": 0.16, "Co 3d": 0.75, "P 3p": 0.26}}, "ground_state": {"method": "r²SCAN", "program": "our DFT code", "energy_above_hull_meV_per_atom": 144, "magnetic_order": "none"}, "notes_on_the_results": {"notes": ["Within 1.5 eV of the Fermi level the density of states, per eV and atom and averaged over about 0.1 eV, is highest (2.26) at −1.15 eV. It stays above half of that from −1.63 to −0.93 eV, which reaches beyond those 1.5 eV. Within 1.5 eV of the Fermi level it is lowest (0.35) at +0.35 eV.", "The remaining notes are on the crystal's structure and ground state.", "Another structure of this formula, one from Alexandria in space group P4/nmm, lies 56 meV per atom below the crystal."]}, "run_times": {"this_property": ["Our DFT code, r²SCAN single point with density of states, 2 runs (6 atoms, 700 k-points, 3,888-point k-mesh for the density of states): 41 to 48 s each on 16 vCPUs (Intel Xeon).", "Of these, the runs added for the analysis of the shells (methods run: r²SCAN) used 13 vCPU-minutes.", "Of these, the runs added for the analysis of the Fermi level (methods run: r²SCAN) used 11 vCPU-minutes.", "A calculation may also rest on runs that weren't added for it."]}}